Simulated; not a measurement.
{"formula": "BaBi2Ga2O7", "space_group": "C2", "property": "lattice thermal conductivity", "of": {"temperature_K": 300}, "method": {"name": "the phonons' Boltzmann equation with three-phonon, four-phonon and isotope scattering, and wave-like tunnelling between branches, on forces from r²SCAN", "program": "The DFT code, phono3py 4.13 and FourPhonon 1.3, with our own scripts for the force constants", "known_error": "In our test of r²SCAN near 300 K on 44 crystals that are bonded in three dimensions, it lay typically 13% above single crystals' measured values and 50% above polycrystals', and one in ten was off by a factor of 2."}, "notes": ["The crystal is taken as perfectly ordered, and any mixing of its elements on one kind of site, as in a solid solution, would usually lower the conductivity, and greatly if their masses differ widely.", "The conductivity is a mean over directions, for the perfect lattice as it is at 0 K, whether or not that survives to this temperature.", "The force constants were fitted to the forces in 142 randomly displaced supercells, with Born charges found by perturbation theory with r²SCAN.", "The strongest bonds set the cubic forces' share, which says little of a loosely held atom.", "The carriers' medians are weighted by the heat that each mode carries, and that of the free path needn't be the product of the other two. These medians follow whichever modes still carry the heat, so more scattering can raise them.", "Branches are counted from the lowest at each wavevector.", "The phonons' mesh has 770 wavevectors, and a listed mode's share of the heat is that of all its equivalent wavevectors together. The modes nearest Γ also stand for the longer waves that the mesh misses, so their shares, and those of the lowest frequencies, depend on the mesh. The four-phonon rates are sampled at random, so the lifetime and share of a mode that is scattered mostly that way can be far off.", "Tunnelling between branches is in the conductivity, and is left out of the shares of the heat and of the medians.", "An element's sites are numbered in the order in which the structure lists them.", "Wavevectors q are in the reciprocal axes of the conventional cell.", "The vibrations are calculated without spin–orbit coupling, which can shift them with such heavy atoms.", "The remaining notes are on the crystal's structure and ground state.", "With spin–orbit coupling a gap in r²SCAN is usually too narrow, so it needn't be nearer the real one than the gap without."], "structure": {"cell": {"a": 9.858, "b": 5.453, "c": 8.574, "beta": 111.51}, "sites": [["Ba", "2a", 0, 0, 0], ["Bi", "4c", 0.2115, 0.9691, 0.6447], ["Ga", "4c", 0.0586, 0.5046, 0.719], ["O", "2b", 0, 0.6159, 0.5], ["O", "4c", 0.0827, 0.1714, 0.7436], ["O", "4c", 0.0816, 0.5966, 0.198], ["O", "4c", 0.2275, 0.6848, 0.8127]], "relaxed_in": "r²SCAN", "starting_structure": "a calculated one from the Alexandria database"}, "values": {"conductivity_W_per_m_K": 1.5, "conductivity_by_axis_W_per_m_K": {"a": 1.8, "b": 1.4, "c": 1.3}, "principal_conductivities_W_per_m_K": [1.2, 1.4, 1.8], "isotopically_pure_conductivity_W_per_m_K": 1.5, "conductivity_in_100_nm_grains_W_per_m_K": 1.2, "conductivity_by_axis_within_one_100_nm_grain_W_per_m_K": {"a": 1.4, "b": 1.1, "c": 1.0}, "frequency_below_which_heat_is_carried_in_100_nm_grains_cm-1": {"50%": 38, "90%": 202}, "percent_of_heat_by_the_lowest_three_branches_in_100_nm_grains": 64, "lattice_thermal_diffusivity_mm2_per_s": 0.79, "isochoric_heat_capacity_MJ_per_m3_K": 1.86, "heat_carriers": {"median_free_path_nm": 18, "median_speed_km_per_s": 1.7, "median_lifetime_ps": 11, "percent_of_heat_capacity_that_carries_half_the_heat": 0.95}, "frequency_below_which_heat_is_carried_cm-1": {"50%": 33, "90%": 125}, "percent_of_heat_by_frequency_cm-1": {"0 to 50": 74, "50 to 100": 14, "100 to 150": 3, "150 to 200": 2, "200 to 250": 2, "250 to 300": 1, "over 300": 4}, "percent_of_heat_by_branch": {"1": 23, "2": 32, "3": 17, "4": 6, "5": 5, "6": 2, "7 to 36": 15}, "modes_that_carry_the_most_heat": [{"branch": 2, "at": "q = (0, 1/11, 1/7)", "equivalent_wavevectors": 4, "frequency_cm-1": 16, "speed_km_per_s": 2.0, "lifetime_ps": 69, "percent_of_heat": 3.3}, {"branch": 2, "at": "q = (1/5, 0, 0)", "equivalent_wavevectors": 2, "frequency_cm-1": 16, "speed_km_per_s": 2.2, "lifetime_ps": 80, "percent_of_heat": 3.0}, {"branch": 3, "at": "q = (0, 1/11, 0)", "equivalent_wavevectors": 2, "frequency_cm-1": 20, "speed_km_per_s": 3.4, "lifetime_ps": 25, "percent_of_heat": 1.9}, {"branch": 3, "at": "q = (0, 0, 1/7)", "equivalent_wavevectors": 2, "frequency_cm-1": 17, "speed_km_per_s": 2.8, "lifetime_ps": 36, "percent_of_heat": 1.9}, {"branch": 1, "at": "q = (0, 1/11, 0)", "equivalent_wavevectors": 2, "frequency_cm-1": 8, "speed_km_per_s": 1.7, "lifetime_ps": 98, "percent_of_heat": 1.8}, {"branch": 3, "at": "q = (1/5, 0, −1/7)", "equivalent_wavevectors": 2, "frequency_cm-1": 26, "speed_km_per_s": 3.3, "lifetime_ps": 18, "percent_of_heat": 1.6}, {"branch": 2, "at": "q = (1/5, 0, −1/7)", "equivalent_wavevectors": 2, "frequency_cm-1": 17, "speed_km_per_s": 2.0, "lifetime_ps": 48, "percent_of_heat": 1.5}, {"branch": 2, "at": "q = (0, 1/11, 0)", "equivalent_wavevectors": 2, "frequency_cm-1": 11, "speed_km_per_s": 1.7, "lifetime_ps": 78, "percent_of_heat": 1.5}], "heat_capacity_weighted_anharmonic_linewidth_percent_of_frequency": 3.2, "cubic_forces_at_classical_thermal_displacements_percent_of_harmonic": 18, "four_phonon_percent_of_heat_carrying_phonons_scattering": 16, "tunnelling_percent_of_conductivity": 13}, "ground_state": {"method": "r²SCAN", "program": "dft", "energy_above_hull_meV_per_atom": 41, "magnetic_order": "none"}, "notes_on_the_results": {"notes": ["The direction of the lowest principal value lies 2° from the normal to a and b.", "The conductivity would be 18% higher without four-phonon scattering, and 1% lower in the relaxation-time approximation.", "Our own correction for the longest sound waves, which phono3py's mesh samples poorly, gives 12% of the conductivity.", "The grains' walls are taken to scatter every phonon. The conductivity in grains includes 0.19 W/(m K) of tunnelling, which was calculated again with the walls' scattering added to the modes' widths. The values by axis within one grain include tunnelling.", "Tunnelling isn't calculated again for the mean values without four-phonon scattering and with one isotope of each element, but is held at 0.19 W/(m K).", "By the fitted force constants, the lowest optical mode at Γ is 43 cm⁻¹, moving the atoms mostly along b, with 65% of its kinetic energy on Bi, 21% on O (10% on O3) and 14% on Ga; and the lowest mode of the waves that double the cell, at q = (1/2, 1/2, 1/2), is 28 cm⁻¹, with 50% of its kinetic energy on Bi, 26% on Ba, 13% on O and 11% on Ga. Under 40 cm⁻¹ the fit can be off by tens of cm⁻¹, and can hide a weak instability. A mode can be low because its atoms are heavy, so these shares needn't show which atom is held most loosely.", "A separate calculation of its harmonic spectrum, by frozen waves, found no imaginary mode at its own wavevectors.", "The remaining notes are on the crystal's structure and ground state.", "Without spin–orbit coupling, a wide gap in r²SCAN of an oxide of Bi is typically within about 10% of the measured edge of absorption."]}, "run_times": {"this_property": ["Drawing of randomly displaced supercells: 2 s on 4 vCPUs (Intel Xeon).", "r²SCAN single point, 84 runs: from 7 s (60 atoms, 4 k-points) to 15 s (60 atoms, 2×2×2 k-mesh) on 16 vCPUs (AMD EPYC), summing to 15 min.", "r²SCAN single point, 62 runs: from 15 s (36 atoms, 6 k-points) to 27 s (36 atoms, 12 k-points) on 4 vCPUs (AMD EPYC), summing to 22 min.", "r²SCAN DFPT permittivity and Born charges with their ground state (12 atoms, 48 k-points, further k-points of its own for the field's response): 13 s on 16 vCPUs (AMD EPYC).", "phono3py and FourPhonon, phonon Boltzmann transport with three-phonon scattering and randomly sampled four-phonon processes, after a fit of force constants to given forces (12 atoms, 770 three-phonon q-points): 11 min on 16 vCPUs (AMD EPYC).", "Together these used 8.4 vCPU-hours."]}}